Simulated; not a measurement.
{"formula": "TlBa2CuHgO5", "space_group": "I4mm", "property": "magnetic ground state among collinear orders", "method": {"name": "r²SCAN+U (U = 3 eV on Cu)", "program": "dft", "known_error": "It can choose the wrong order, or give one to a crystal that really has none, and on three antiferromagnets of divalent Cu in our tests, r²SCAN with a U made the strongest coupling 1.3 to 1.9 times the measured one. Its competing phases and elements may have used any of our builds. Put on one zero, their energies agreed within 0.13 meV per atom in nine of ten, but about one magnetic run in fifty ended in another state."}, "notes": ["The moments are spins alone, and a site's is that within a sphere whose radius is about 0.4 of its atom's shortest bond.", "A label such as O1 counts that element's sites, in the structure's order.", "The values with spin–orbit coupling rest on a further run, with no atom moved and the spins started along c. All the others leave it out."], "caution": "Some of these results are doubtful; see the notes after them.", "structure": {"cell": {"a": 3.865, "c": 23.564}, "sites": [["Tl", "2a", 0, 0, 0], ["Ba", "2a", 0, 0, 0.2171], ["Ba", "2a", 0, 0, 0.3834], ["Cu", "2a", 0, 0, 0.803], ["Hg", "2a", 0, 0, 0.5938], ["O", "2a", 0, 0, 0.5085], ["O", "2a", 0, 0, 0.6775], ["O", "2a", 0, 0, 0.9083], ["O", "4b", 0, 0.5, 0.297]], "relaxed_in": "r²SCAN+U (U = 3 eV on Cu)", "starting_structure": "a calculated one from the Materials Project"}, "values": {"magnetic_order": "antiferromagnetic", "kind_of_order_is_decided_in_this_method": false, "net_moment_μB_per_formula_unit": 0.0, "site_moments_μB": {"Tl": [0.04, -0.04], "Cu": [0.47, -0.47], "O1": [0.28, -0.28], "O3": [0.12, -0.12], "O4": [0.05, -0.05]}, "with_spin_orbit": {"sizes_of_spin_moments_μB": {"Cu": 0.48, "O": {"from": 0.0, "to": 0.28}}}, "without_it_on_the_same_k_points": {"sizes_of_spin_moments_μB": {"Cu": 0.48, "O": {"from": 0.0, "to": 0.28}}}, "list_of_orders": [{"order": "the ground state's order (spins opposed in none of the Cu–Cu pairs at 3.86 Å and all at 12.09 Å)", "energy_meV_per_magnetic_atom": -0.5}, {"order": "spins opposed in none of the Cu–Cu pairs at 3.86 Å and half at 12.09 Å", "energy_meV_per_magnetic_atom": -0.2}, {"order": "parallel spins", "energy_meV_per_magnetic_atom": 0}, {"order": "spins opposed in 1/4 of the Cu–Cu pairs at 3.86 Å and 1/4 at 12.09 Å", "energy_meV_per_magnetic_atom": 12.9}, {"order": "spins opposed in all of the Cu–Cu pairs at 3.86 Å and half at 12.09 Å", "energy_meV_per_magnetic_atom": 13.2}]}, "ground_state": {"method": "r²SCAN+U", "program": "dft", "energy_above_hull_meV_per_atom": 78}, "notes_on_the_results": {"notes": ["By their coarse meshes of k-points, the list's energies can be several meV off.", "The magnetic order is undecided, since the lowest states are too close to rank with confidence. One of them has a net moment of 1.2 μB per formula unit, and the values are for another. Spins are parallel out to 11.59 Å, and opposed in all of the Cu–Cu pairs at 12.09 Å and in none at 12.22 Å. The spins form alternating (001) layers, 11.8 Å apart. The pairs that O bridges at over 140° are Cu–O–Cu at 3.86 Å (172°), all parallel.", "This is the lowest state found from seven collinear starts. The list's distances and energies, per Cu, are from rougher runs with fewer k-points, on the structure relaxed from parallel spins. With the full k-points, and relaxed only where that promised a gain, this state lies 0.4 meV per Cu below parallel spins. Relaxing this order promised next to no gain, so its structure is the one to which the parallel start relaxed. The list leaves out further states, from +44 up.", "The electrons with a U may settle in several states, and this is the lowest that a search found in this cell.", "The crystal comes out as a metal with its U, which suits insulators: a U favours moments, and an order of charges or orbitals that would open a gap can be missed."]}}